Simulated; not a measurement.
{"formula": "Tb2Ru2O7", "space_group": "Fd-3m", "property": "pair of antisites", "of": {"defect": "Ru and Tb on each other's sites", "charge": 0}, "method": {"name": "r²SCAN supercell, relaxed in a fixed cell", "program": "our DFT code", "known_error": "It wasn't checked against measurement; in our tests larger cells changed it by up to 0.52 eV, and may change it by more where the two atoms aren't neighbours or leave their sites."}, "notes": ["Two nearby atoms of unlike elements, from among Ru and Tb, were exchanged in an antiferromagnetic supercell of 88 atoms that repeats every 10.2 Å, and all atoms were relaxed in the fixed cell.", "Only the neutral defect was calculated, though in a crystal with a gap a charged one may cost less.", "The remaining notes are on the crystal's structure and ground state.", "Tb is calculated as trivalent, with its 4f electrons held in the core, so their moment and levels are left out. Its PAW file is pslibrary's, regenerated with an added f projector that was set by agreement with VASP.", "Tb's filled 4f level can really lie above the anions' bands, and narrow the gap greatly.", "r²SCAN can choose the wrong magnetic order, or give one to a crystal that really has none."], "caution": "The crystal's structure or ground state is in some doubt; see the notes after the results.", "structure": {"origin_choice": 2, "cell": {"a": 10.173}, "sites": [["Tb", "16c", 0, 0, 0], ["Ru", "16d", 0.5, 0.5, 0.5], ["O", "8a", 0.125, 0.125, 0.125], ["O", "48f", 0.4143, 0.125, 0.125]], "relaxed_in": "r²SCAN", "starting_structure": "a calculated one from the Materials Project"}, "values": {"energy_to_exchange_two_nearby_atoms_eV": 3.33}, "ground_state": {"method": "r²SCAN", "program": "our DFT code", "energy_above_hull_meV_per_atom": 0, "magnetic_order_without_4f_moments": "antiferromagnetic", "kind_of_order_is_decided_in_this_method": false}, "notes_on_the_results": {"notes": ["The cheapest pair is Ru–Tb (3.60 Å), whose exchange takes 3.33 eV.", "The mean distance to the atoms that were nearest to each site goes from 2.00 to 2.23 Å with Tb on Ru's site (6 O) and from 2.37 to 2.34 Å with Ru on Tb's site (6 O, which end at 1.97 to 2.89 Å). Those atoms are each site's nearest before the swap, and needn't be so afterwards. The distances that shorten by 0.4 Å or more, to under 3.6 Å, are 4 O–O from 3.62 to 3.11 Å and 2 O–O from 4.16 to 3.42 Å.", "The exchanged atoms' moments: Ru +1.2 μB, against −1.2 on its own site. Each is counted in a sphere whose size follows the atom's shortest bond, so part of a change can come from that. It has a net moment of 4.00 μB. The crystal's gap in r²SCAN is 0.13 eV, and the swap leaves no level deep in it, and no free electrons or holes.", "A learned potential (PET-OMat) gave DFT its first guesses, and found no other low minimum by pushing the atoms around this pair, leaving aside any in which it goes back. Also relaxed: Ru–Tb (3.59 Å), 0.09 eV higher.", "The remaining notes are on the crystal's structure and ground state.", "The magnetic order is undecided, since the states that were compared may fill their orbitals differently.", "In its magnetic order, a distortion shifts atoms by up to 0.02 Å, which is averaged out in the structure that is given.", "Without a U, the gap in r²SCAN of a compound with moments on an open d shell can be several times too narrow.", "The ground state leaves out spin–orbit coupling, which is strong on Ru, and can change or remove the moments, and with them the order and any gap."]}, "run_times": {"this_property": ["The learned potential PET-OMat, relaxations of a supercell with an antisite pair (88 atoms, 2 defect positions): 99 s on 16 vCPUs (AMD EPYC).", "Our DFT code, r²SCAN relaxation in a fixed cell, 5 runs (88 atoms, 16 k-points, spin-polarised): from 91 s (5 steps) to 6.1 min (9 steps) on 16 vCPUs, summing to 15 min.", "Our DFT code, r²SCAN single point, 7 runs (spin-polarised): from 20 s (44 atoms, 32 k-points) to 2.2 min (88 atoms, 16 k-points) on 16 vCPUs, summing to 8.4 min.", "Together these used 6.7 vCPU-hours.", "Its runs, timed or not, include those on the perfect crystal."]}}